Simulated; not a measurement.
{"formula": "Na3Sr2MoO6", "space_group": "C2/m", "property": "electric field gradients and quadrupole couplings", "method": {"name": "r²SCAN+U (U = 2.7 eV on Mo)", "program": "dft", "known_error": "In our tests on 74 crystals, none a known magnet or with a U, 83 quadrupole couplings lay typically 10% from the measured ones, but small ones can be far off, and in four salts with nearly degenerate d orbitals Fe's Mössbauer splittings were mostly 1.6 to 3 times too large."}, "notes": ["The gradients are for atoms at rest. Vzz is the tensor's principal value of largest size. A coupling is the size of eQVzz/h, for the isotope's tabulated quadrupole moment Q (Stone, IAEA, INDC(NDS)-0833, 2021). A site's number counts its element's sites in the structure's order.", "The gradients are those of the magnetic state, whose order, uneven filling of the orbitals or slight distortion can give a site a gradient or an asymmetry that the structure's symmetry forbids. Where it makes a site's atoms differ, the largest is given. An NQR line leaves out the hyperfine field of that order, which would split it.", "The remaining notes are on the crystal's structure and ground state.", "The gap in r²SCAN+U may be too narrow, but a U on Mo or W can also open a gap in a crystal that is really a metal.", "r²SCAN+U can choose the wrong magnetic order, or give one to a crystal that really has none.", "A U can give moments to a compound with one d electron that really has none, as it does the metal SrVO₃, and VO₂, whose ions really pair."], "caution": "Some of these results are doubtful; see the notes after them.", "values": {"sites": {"Na1": {"Vzz_1e21_V_per_m2": -1.71, "asymmetry": 0.92, "Vzz_axis": "at 36° to its shortest bond (to O)", "isotope": "23Na", "quadrupole_coupling_size_MHz": 4.29, "highest_NQR_line_MHz": 2.43}, "Na2": {"Vzz_1e21_V_per_m2": -1.51, "asymmetry": 0.33, "Vzz_axis": "at 67° to its shortest bond (to O)", "isotope": "23Na", "quadrupole_coupling_size_MHz": 3.81, "highest_NQR_line_MHz": 1.94}, "Sr": {"Vzz_1e21_V_per_m2": 7.65, "asymmetry": 0.37, "isotope": "87Sr", "quadrupole_coupling_size_MHz": 56.4, "highest_NQR_line_MHz": 9.3}, "Mo": {"Vzz_1e21_V_per_m2": 15.3, "asymmetry": 0.33, "isotope": "95Mo", "quadrupole_coupling_size_MHz": 8.14, "highest_NQR_line_MHz": 2.39}, "O1": {"Vzz_1e21_V_per_m2": 4.34, "asymmetry": 0.67, "isotope": "17O", "quadrupole_coupling_size_MHz": 2.69, "highest_NQR_line_MHz": 0.751}, "O2": {"Vzz_1e21_V_per_m2": 3.23, "asymmetry": 0.59, "isotope": "17O", "quadrupole_coupling_size_MHz": 2.0, "highest_NQR_line_MHz": 0.566}}}, "structure": {"cell": {"a": 5.944, "b": 10.437, "c": 5.806, "beta": 109.41}, "sites": [["Na", "2a", 0, 0, 0], ["Na", "4g", 0, 0.3564, 0], ["Sr", "4h", 0, 0.168, 0.5], ["Mo", "2d", 0, 0.5, 0.5], ["O", "4i", 0.2815, 0, 0.7075], ["O", "8j", 0.2051, 0.3656, 0.7149]], "relaxed_in": "r²SCAN+U (U = 2.7 eV on Mo)", "starting_structure": "a calculated one from the Alexandria database"}, "ground_state": {"method": "r²SCAN+U", "program": "dft", "energy_above_hull_meV_per_atom": 43, "magnetic_order": "antiferromagnetic"}, "notes_on_the_results": {"notes": ["Where the asymmetry is near 1, Vzz's sign and axis say little.", "The remaining notes are on the crystal's structure and ground state.", "The electrons with a U may settle in several states, and this is the lowest that a search found in this cell."]}, "run_times": {"this_property": ["r²SCAN+U single point with electric field gradients (24 atoms, 144 k-points, spin-polarised): 69 s on 16 vCPUs (Intel Xeon)."]}}